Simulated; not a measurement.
{"formula": "La4Bi2Te", "space_group": "I-42d", "property": "plasma frequency and Fermi velocity", "method": {"name": "r²SCAN+rVV10", "program": "The DFT code and BoltzTraP2 26.3.1", "known_error": "In our tests on 28 metals, its plasma frequencies missed the measured ones by 13% in the median and were mostly too high, most of all in the magnets Fe and FeSn, at 1.7 and 2.6 times the measured."}, "notes": ["BoltzTraP2 interpolated the bands from 349 irreducible k-points. The sums over the Fermi surface are at 300 K, without spin–orbit coupling. The plasma frequency is Drude's, unscreened. All electrons are taken to have one mean free path λ, which isn't calculated. Correlations that make electrons heavier are left out."], "structure": {"cell": {"a": 9.729, "c": 9.803}, "sites": [["La", "16e", 0.0729, 0.183, 0.3019], ["Bi", "8d", 0.3796, 0.25, 0.125], ["Te", "4a", 0, 0, 0]], "relaxed_in": "r²SCAN+rVV10", "starting_structure": "a calculated one from the Alexandria database"}, "values": {"plasma_frequency_eV": 1.68, "rms_fermi_velocity_1e5_m_per_s": 1.89, "resistivity_times_mean_free_path_1e-16_ohm_m2": 34.7, "lowest_plasma_frequency_eV": 1.63, "highest_plasma_frequency_eV": 1.78, "resistivity_times_mean_free_path_along_best_axis_1e-16_ohm_m2": 32.3, "resistivity_times_mean_free_path_along_worst_axis_1e-16_ohm_m2": 36.0}, "ground_state": {"method": "r²SCAN+rVV10", "program": "dft", "energy_above_hull_meV_per_atom": 47, "magnetic_order": "none"}, "notes_on_the_results": {"notes": ["The plasma frequency is 1.63 eV in the ab plane and 1.78 along c, with a root mean square of 1.68. On their own k-mesh, these sums have 1.01 states per eV and atom at the Fermi level.", "The resistivity times λ is 36.0 × 10⁻¹⁶ Ω m² in the ab plane and 32.3 along c, with a harmonic mean of 34.7."]}, "run_times": {"this_property": ["r²SCAN+rVV10 single point with band energies, 7 runs (14 atoms, 5×5×5 k-mesh): from 20 s (bands at 27 k-points) to 95 s (bands at 320 k-points) on 16 vCPUs (AMD EPYC), summing to 8.0 min.", "BoltzTraP2, band interpolation and Boltzmann transport, 4 runs (14 atoms, 8 bands): from 2 s (27 irreducible k-points) to 4 s (349 irreducible k-points) on 4 vCPUs (AMD EPYC), summing to 10 s.", "Together these used 2.2 vCPU-hours."]}}